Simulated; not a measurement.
{"material": "amorphous Si₀.₆Hf₀.₄O₂ on monolayer WS₂", "family": "amorphous insulators on monolayer channels", "design": {"channel": "WS2", "host": "Si", "guest": "Hf", "share": 0.4, "nitrogen": 0}, "what": "one cell of amorphous Si₀.₆Hf₀.₄O₂", "formula": "Hf14O70Si21", "method": "Quenched from the melt with the learned potential PET-MAD, which also gave the vibrations, and relaxed with its cell in r²SCAN (our DFT code). The gap with vibrations is from one snapshot, so its difference from the gap at rest is noisy. A gap is at Γ. It passes over one filled level for every 20 anions, and up to as many empty ones that are spread over fewer than ten atoms. The optical permittivity is from r²SCAN in VASP.", "check_against_measurements": {"summary": "This method failed its check, against 20 barriers for holes by photoemission on MoS₂ and WS₂ of one or more layers. A change of insulator was 1.31 eV off (root mean square), where 0.5 was allowed and predicting no change gives 1.28. The values were 1.0 eV off, and the worst, one each of TiO₂ and ZnO, 2.5 eV. Three changes of channel on silica were 0.95 eV off, against 0.57. Six conduction edges by internal photoemission were from 0.4 eV too low to 1.4 eV too high. These figures are from before hydrogen was tethered to the anions in the melt. The channel's gap, which the barrier for electrons subtracts, is unchecked, as are the density, the permittivity and the bonds.", "properties": {}}, "caveats": ["By our own rule, a cell is partly crystallised if its cations' strongest Bragg peak is over half a perfect crystal's. Glassy ones have 0.15 to 0.4 of it, and some lie between.", "The hybrid's gaps of these glasses can miss those of real films by about 2 eV either way. Silica's is 9.9 eV against a measured 8.9 (Afanas'ev and Stesmans, 2000)."], "quench_ps": 13.8, "partly_crystallised": false, "density_g_cm3": 4.402, "optical_permittivity_zz": 2.641, "gap_ev": {"r2scan": 5.438, "hse06": 6.586, "dielectric_dependent_pbe0": 8.659, "dielectric_dependent_pbe0_with_vibrations": 7.984}, "cations": {"Hf": {"anions_around": 5.929, "median_bond_angstrom": 2.085}, "Si": {"anions_around": 4.0, "median_bond_angstrom": 1.623}}, "largest_force_left_ev_angstrom": 0.046, "structure_from_learned_potential": {"lattice_angstrom": [[11.784, 0.0, 0.0], [0.0, 11.784, 0.0], [0.0, 0.0, 11.784]], "sites_fractional": [["O", 0.181, 0.4983, 0.3501], ["Hf", 0.3241, 0.4976, 0.9725], ["Si", 0.389, 0.0415, 0.3487], ["O", 0.4111, 0.435, 0.1377], ["Hf", 0.3139, 0.8374, 0.5214], ["Hf", 0.1623, 0.3191, 0.6896], ["O", 0.0126, 0.943, 0.8867], ["O", 0.3658, 0.1732, 0.0342], ["O", 0.565, 0.1506, 0.9459], ["O", 0.224, 0.3547, 0.0603], ["O", 0.7162, 0.2188, 0.3004], ["O", 0.6734, 0.9024, 0.9622], ["O", 0.7612, 0.1712, 0.7862], ["Si", 0.6047, 0.295, 0.3229], ["O", 0.0066, 0.8007, 0.7162], ["Si", 0.0251, 0.9323, 0.7514], ["Hf", 0.0765, 0.6913, 0.6156], ["Si", 0.1054, 0.3273, 0.9932], ["Hf", 0.8268, 0.6118, 0.7864], ["Hf", 0.4721, 0.2481, 0.8205], ["O", 0.8937, 0.1405, 0.1973], ["O", 0.9075, 0.4149, 0.5074], ["O", 0.374, 0.3626, 0.872], ["O", 0.4689, 0.5767, 0.9942], ["O", 0.5126, 0.2472, 0.2242], ["Hf", 0.3369, 0.2846, 0.1742], ["Si", 0.741, 0.3077, 0.8021], ["O", 0.9309, 0.0065, 0.6843], ["O", 0.359, 0.9668, 0.6439], ["Si", 0.4969, 0.1927, 0.5436], ["O", 0.2088, 0.0077, 0.9737], ["O", 0.5634, 0.2714, 0.4541], ["O", 0.9478, 0.592, 0.8936], ["O", 0.7606, 0.7602, 0.8046], ["O", 0.8169, 0.3805, 0.7098], ["Si", 0.7662, 0.1091, 0.2372], ["O", 0.1289, 0.8052, 0.0169], ["Si", 0.1315, 0.694, 0.0969], ["Si", 0.2699, 0.0444, 0.7208], ["O", 0.1453, 0.7879, 0.4874], ["O", 0.0085, 0.2825, 0.6539], ["O", 0.4133, 0.1171, 0.4617], ["O", 0.5628, 0.6051, 0.1974], ["Si", 0.2535, 0.3984, 0.4112], ["Si", 0.0948, 0.9343, 0.9965], ["O", 0.2623, 0.2976, 0.3203], ["O", 0.5412, 0.6037, 0.4724], ["O", 0.2079, 0.3612, 0.5331], ["O", 0.0194, 0.616, 0.4599], ["Si", 0.9516, 0.5441, 0.0242], ["O", 0.868, 0.1014, 0.9826], ["O", 0.0036, 0.6403, 0.1053], ["O", 0.6823, 0.0807, 0.1254], ["O", 0.328, 0.6747, 0.4408], ["O", 0.4283, 0.9717, 0.0333], ["Si", 0.7301, 0.4536, 0.9863], ["O", 0.5141, 0.995, 0.2956], ["Hf", 0.6468, 0.5935, 0.3442], ["Si", 0.9611, 0.1155, 0.0804], ["O", 0.2245, 0.1655, 0.6828], ["O", 0.3503, 0.106, 0.2336], ["O", 0.9041, 0.6044, 0.6295], ["Si", 0.2803, 0.6056, 0.7047], ["O", 0.0195, 0.4274, 0.0276], ["O", 0.1316, 0.3313, 0.859], ["O", 0.6703, 0.7638, 0.3301], ["O", 0.6334, 0.4253, 0.3148], ["O", 0.1566, 0.5469, 0.6697], ["O", 0.8199, 0.2083, 0.5617], ["O", 0.3831, 0.5603, 0.6254], ["Hf", 0.507, 0.0882, 0.1291], ["Si", 0.5214, 0.5168, 0.1051], ["Si", 0.9005, 0.5513, 0.4976], ["O", 0.6203, 0.4293, 0.0614], ["O", 0.1594, 0.7364, 0.2245], ["O", 0.5844, 0.1037, 0.6102], ["O", 0.6987, 0.932, 0.5525], ["O", 0.6093, 0.334, 0.7864], ["O", 0.2514, 0.7365, 0.6641], ["O", 0.4347, 0.2484, 0.6515], ["O", 0.7593, 0.002, 0.3211], ["O", 0.4912, 0.855, 0.5065], ["O", 0.5464, 0.8252, 0.7713], ["Si", 0.888, 0.3192, 0.6034], ["Hf", 0.7805, 0.0661, 0.6415], ["Hf", 0.7134, 0.0678, 0.9369], ["Si", 0.6651, 0.8515, 0.8363], ["O", 0.8235, 0.5159, 0.066], ["O", 0.6909, 0.9767, 0.7703], ["O", 0.7122, 0.5314, 0.8733], ["O", 0.2998, 0.5885, 0.8344], ["O", 0.7789, 0.3347, 0.9328], ["O", 0.0544, 0.2103, 0.0451], ["Hf", 0.6399, 0.9062, 0.3888], ["Hf", 0.1641, 0.6599, 0.3667], ["O", 0.7991, 0.5883, 0.4207], ["O", 0.3055, 0.9412, 0.3907], ["Hf", 0.5424, 0.936, 0.6442], ["O", 0.0285, 0.9958, 0.0988], ["Si", 0.3363, 0.0511, 0.9718], ["Si", 0.4129, 0.5698, 0.4913], ["O", 0.1589, 0.9638, 0.7268], ["O", 0.3561, 0.0748, 0.8323], ["O", 0.3806, 0.4541, 0.4269], ["O", 0.2166, 0.5992, 0.055]]}, "structure_after_r2scan": {"lattice_angstrom": [[11.901, -0.381, -0.19], [-0.381, 11.952, 0.164], [-0.19, 0.164, 11.178]], "sites_fractional": [["O", 0.1762, 0.4747, 0.3517], ["Hf", 0.3061, 0.4837, 0.9493], ["Si", 0.387, 0.0393, 0.3418], ["O", 0.4173, 0.4327, 0.1129], ["Hf", 0.3052, 0.8383, 0.5168], ["Hf", 0.1837, 0.3113, 0.7132], ["O", 0.0048, 0.9374, 0.8999], ["O", 0.3736, 0.1822, 0.0179], ["O", 0.5723, 0.1481, 0.9531], ["O", 0.223, 0.3574, 0.0661], ["O", 0.7284, 0.2486, 0.3015], ["O", 0.6782, 0.9133, 0.9904], ["O", 0.7625, 0.172, 0.7862], ["Si", 0.6122, 0.3093, 0.3222], ["O", 0.9873, 0.7922, 0.7241], ["Si", 0.0135, 0.925, 0.7578], ["Hf", 0.0651, 0.706, 0.5982], ["Si", 0.0979, 0.3113, 0.0131], ["Hf", 0.853, 0.6516, 0.7899], ["Hf", 0.4671, 0.2434, 0.8298], ["O", 0.8965, 0.1258, 0.2374], ["O", 0.9017, 0.422, 0.4906], ["O", 0.3475, 0.3461, 0.841], ["O", 0.4532, 0.5666, 0.9477], ["O", 0.5203, 0.2516, 0.2204], ["Hf", 0.3458, 0.284, 0.1739], ["Si", 0.7409, 0.3059, 0.794], ["O", 0.9231, 0.998, 0.6856], ["O", 0.3481, 0.9619, 0.6439], ["Si", 0.5062, 0.1835, 0.5428], ["O", 0.1978, 0.0163, 0.9962], ["O", 0.5708, 0.2757, 0.4583], ["O", 0.9677, 0.6025, 0.9034], ["O", 0.7678, 0.7767, 0.8354], ["O", 0.8184, 0.372, 0.6962], ["Si", 0.765, 0.1255, 0.2681], ["O", 0.1225, 0.8063, 0.0361], ["Si", 0.1529, 0.6852, 0.0934], ["Si", 0.2597, 0.0363, 0.7159], ["O", 0.1405, 0.7924, 0.4709], ["O", 0.028, 0.3184, 0.6505], ["O", 0.4168, 0.1129, 0.4578], ["O", 0.5632, 0.6155, 0.1603], ["Si", 0.2671, 0.3964, 0.4193], ["Si", 0.087, 0.9325, 0.0182], ["O", 0.2857, 0.2964, 0.3303], ["O", 0.5414, 0.6299, 0.4629], ["O", 0.2435, 0.3623, 0.5551], ["O", 0.998, 0.63, 0.4311], ["Si", 0.9658, 0.5337, 0.032], ["O", 0.8774, 0.1075, 0.0041], ["O", 0.0341, 0.613, 0.1285], ["O", 0.6873, 0.0897, 0.1463], ["O", 0.3243, 0.6822, 0.4397], ["O", 0.4181, 0.9774, 0.0444], ["Si", 0.7412, 0.4608, 0.973], ["O", 0.5084, 0.9958, 0.2941], ["Hf", 0.6375, 0.6106, 0.3255], ["Si", 0.9639, 0.1065, 0.117], ["O", 0.2152, 0.1546, 0.6775], ["O", 0.3505, 0.1108, 0.2241], ["O", 0.9032, 0.6085, 0.6226], ["Si", 0.2575, 0.5941, 0.6727], ["O", 0.0178, 0.4138, 0.0247], ["O", 0.116, 0.2834, 0.8776], ["O", 0.6692, 0.7812, 0.3169], ["O", 0.6226, 0.4408, 0.3076], ["O", 0.1554, 0.5697, 0.5717], ["O", 0.8463, 0.2039, 0.5572], ["O", 0.3849, 0.5799, 0.6305], ["Hf", 0.5146, 0.0965, 0.1276], ["Si", 0.5202, 0.5228, 0.0679], ["Si", 0.8892, 0.555, 0.4844], ["O", 0.6202, 0.4448, 0.0312], ["O", 0.2115, 0.7067, 0.2225], ["O", 0.5956, 0.0958, 0.6023], ["O", 0.6876, 0.9143, 0.5718], ["O", 0.6083, 0.3258, 0.7836], ["O", 0.2345, 0.7293, 0.6798], ["O", 0.441, 0.2188, 0.6576], ["O", 0.7375, 0.0358, 0.3755], ["O", 0.4816, 0.8582, 0.51], ["O", 0.5496, 0.8231, 0.7946], ["Si", 0.9025, 0.3253, 0.5971], ["Hf", 0.7805, 0.0665, 0.6356], ["Hf", 0.7223, 0.0757, 0.9495], ["Si", 0.6702, 0.8573, 0.861], ["O", 0.8351, 0.5115, 0.0695], ["O", 0.6928, 0.9809, 0.7848], ["O", 0.7417, 0.542, 0.8541], ["O", 0.2266, 0.5091, 0.7824], ["O", 0.7792, 0.3392, 0.931], ["O", 0.0613, 0.2063, 0.1008], ["Hf", 0.6252, 0.9043, 0.3983], ["Hf", 0.1596, 0.6321, 0.3688], ["O", 0.7815, 0.5924, 0.4137], ["O", 0.298, 0.9398, 0.3783], ["Hf", 0.5402, 0.9326, 0.6592], ["O", 0.0222, 0.9861, 0.1257], ["Si", 0.327, 0.0526, 0.9797], ["Si", 0.4156, 0.5892, 0.4892], ["O", 0.1471, 0.9512, 0.7263], ["O", 0.3458, 0.065, 0.8344], ["O", 0.3859, 0.4745, 0.421], ["O", 0.2211, 0.6089, 0.0095]]}, "run_times": ["r²SCAN and HSE06 on the channel in our DFT code, 2 runs (3 to 12 atoms): 22 to 28 s each on 16 vCPUs (AMD EPYC, Intel Xeon).", "melt, quench and vibrations of the glass with PET-MAD, 6 runs (105 atoms): 2,410 to 2,754 s each on 4 vCPUs (AMD EPYC).", "r²SCAN relaxation of the glass in our DFT code, 6 runs (105 atoms): 123 to 707 s each on 16 vCPUs (AMD EPYC, Intel Xeon).", "levels of the glass in our DFT code, once with HSE06 and twice with dielectric-dependent PBE0, 6 runs (105 atoms): 325 to 522 s each on 16 vCPUs (AMD EPYC).", "melt and quench of the film with PET-MAD, 16 runs (132 atoms): 745 to 2,670 s each on 4 vCPUs (AMD EPYC, Intel Xeon).", "relaxation of the sheet on the film with PET-MAD and D3, 16 runs (168 atoms): 366 to 956 s each on 4 vCPUs (AMD EPYC, Intel Xeon).", "r²SCAN+rVV10 relaxation of the stack in our DFT code, 16 runs (168 atoms): 78 to 329 s each on 16 vCPUs (AMD EPYC, Intel Xeon)."]}